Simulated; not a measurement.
{"formula": "SnGe4Te5", "space_group": "Immm", "property": "orbital make-up of the electronic states", "method": {"name": "r²SCAN+rVV10, with Löwdin's projections of the states", "program": "our DFT code", "known_error": "In our tests on 61 crystals, our DFT code and VASP agreed within 0.05 eV on a centre and 1 point on a share nine times in ten, but another choice of orbitals often changes a share by 10 to 60% of itself, and typically moves a centre by 0.1 eV, or by 0.3 for an early metal's d and 0.7 for a metal's p."}, "notes": ["Our DFT code projects the states on free atoms' orbitals, made orthogonal by Löwdin's method, and our own script averages over energy, so counts and shares are approximate.", "A shell's centre is the mean energy of the middle 80% of its filled states, over all its element's atoms, and its marks are the means around their 10% and 90% points. Its count includes its share of the bonds, so a formally empty shell has one too.", "Energies are from the Fermi level, and states are counted down to −17 eV. A shell may have gaps between its marks, so its centre is a mean and needn't be a level. Weight in a distant band can pull a mark far out, and the centre too.", "Densities of states are of both spins, and are converged to about 5%, except beside narrow peaks and in dips. Those at the Fermi level are averaged over about 0.1 eV, so beside a steep edge they take in its tail.", "The rest of the states lies in shells that aren't named, such as most elements' outer s, or in no orbital, as between the atoms.", "These states are calculated without spin–orbit coupling, which would split Sn 5p and Te 5p."], "caution": "The crystal's structure or ground state is in some doubt; see the notes after the results.", "values": {"filled_shells": {"Sn 5s": {"electrons_per_atom": 1.8, "centre_eV": -6.61, "lower_mark_eV": -10.5, "upper_mark_eV": -1.1}, "Sn 5p": {"electrons_per_atom": 2.0, "centre_eV": null, "lower_mark_eV": null, "upper_mark_eV": -1.6}, "Ge 4s": {"electrons_per_atom": 1.9, "centre_eV": -7.86, "lower_mark_eV": -11.3, "upper_mark_eV": -1.8}, "Ge 4p": {"electrons_per_atom": 2.2, "centre_eV": null, "lower_mark_eV": null, "upper_mark_eV": -1.7}, "Te 5s": {"electrons_per_atom": 1.8, "centre_eV": -11.77, "lower_mark_eV": -13.1, "upper_mark_eV": -7.0}, "Te 5p": {"electrons_per_atom": 4.2, "centre_eV": -3.4, "lower_mark_eV": -7.4, "upper_mark_eV": -1.2}}, "states_at_the_fermi_level_per_eV_per_atom": 0.007, "mean_states_per_eV_per_atom_in_ranges_from_the_fermi_level": {"−1.5 to 0 eV": 0.33, "−0.3 to 0 eV": 0.009, "0 to 0.3 eV": 0.092, "0 to 1.5 eV": 0.49}, "shares_at_the_fermi_level_percent": {"Ge 4p": 77, "Sn 5p": 11, "Te 5p": 6, "Te 5s": 1, "Ge 4s": 1, "Sn 5s": 1, "the rest": 3}, "states_at_the_fermi_level_per_eV_per_atom_of_its_element": {"Sn 5s": 0.001, "Sn 5p": 0.008, "Ge 4s": 0.0, "Ge 4p": 0.013, "Te 5s": 0.0, "Te 5p": 0.001}}, "structure": {"cell": {"a": 4.251, "b": 6.021, "c": 21.315}, "sites": [["Sn", "2a", 0, 0, 0], ["Ge", "4i", 0, 0, 0.2018], ["Ge", "4i", 0, 0, 0.3983], ["Te", "2d", 0.5, 0, 0.5], ["Te", "4j", 0.5, 0, 0.1064], ["Te", "4j", 0.5, 0, 0.3014]], "relaxed_in": "r²SCAN+rVV10", "starting_structure": "a calculated one from the Alexandria database"}, "ground_state": {"method": "r²SCAN+rVV10", "program": "our DFT code", "energy_above_hull_meV_per_atom": 51, "magnetic_order": "none"}, "notes_on_the_results": {"notes": ["Part of Sn 5p lies far down, among the s bands, which pull its lower mark down to −11.9 eV, and can pull its centre too, which comes out at −4.53 eV, so neither is given as a value.", "Part of Ge 4p lies far down, among the s bands, which pull its lower mark down to −10.8 eV, and can pull its centre too, which comes out at −4.23 eV, so neither is given as a value.", "Within 1.5 eV of the Fermi level the density of states, per eV and atom and averaged over about 0.1 eV, is highest (0.69) at +0.65 eV. Within 1.5 eV of the Fermi level it is lowest (0.002) at −0.05 eV.", "The remaining notes are on the crystal's structure and ground state.", "The ground state's bands, in r²SCAN+rVV10, touch or overlap only slightly, and that functional can close a real gap."]}, "run_times": {"this_property": ["Our DFT code, r²SCAN+rVV10 single point with density of states (10 atoms, 7×7×7 k-mesh, 16×16×16 k-mesh for the density of states): 67 s on 16 vCPUs (AMD EPYC)."]}}